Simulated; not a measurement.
{"formula": "C2H8I2N4S2", "space_group": "C2/c", "property": "refractive index and optical absorption", "method": {"name": "r²SCAN+rVV10 by independent particles, moved to HSE06's gap, without excitons, local fields, phonons or spin–orbit coupling", "program": "dft", "known_error": "In our tests on three crystals of molecules or rare-gas atoms the refractive index was 6 to 9% too high, partly because their relaxed cells are denser than the measured ones."}, "notes": ["Local fields, which are strong in a molecule or a molecular ion, would lower the index most along its bonds, and can halve the birefringence. If p, d or f levels of I form a band edge, spin–orbit coupling mixes them, which can brighten a weak or forbidden transition, though not one that parity forbids, and can shrink the spread between polarisations.", "The onsets rest on HSE06's gap, which is too narrow in such crystals, and leave out excitons, which lower a real edge and so take back much of that error, or reverse it. In our two tests, that gap lay 0.3 and 0.4 eV above the measured edge of absorption.", "Coordinates of k are in the reciprocal axes of the conventional cell.", "The remaining notes are on the crystal's structure and ground state.", "In a crystal of molecules, the gap in r²SCAN+rVV10 was typically 35 to 45% narrower than by G₀W₀ in our tests."], "caution": "Some of these results are doubtful; see the notes after them.", "values": {"refractive_index_at_long_wavelengths": 2.05, "electronic_permittivity": 4.2, "refractive_index_at_589_nm": 2.17, "refractive_index_at_589_nm_by_polarisation": {"at 28° from a": 1.79, "along b": 2.22, "at 52° from c": 2.44}, "birefringence_at_long_wavelengths": 0.521, "birefringence_at_589_nm": 0.648, "abbe_number": 11, "onset_of_direct_absorption_at_1_per_μm_eV": 3.37, "onset_above_band_gap_eV": 0.21, "onset_of_direct_absorption_at_10_per_μm_eV": 3.48, "direct_absorption_at_589_nm_per_μm": 0, "efficiency_of_an_ideal_solar_cell_0.5_μm_thick_by_direct_absorption_percent": 1.9}, "structure": {"cell": {"a": 21.736, "b": 5.201, "c": 9.669, "beta": 113.52}, "sites": [["C", "8f", 0.129, 0.0688, 0.6439], ["H", "8f", 0.053, -0.0281, 0.9359], ["H", "8f", 0.059, 0.2134, 0.0665], ["H", "8f", 0.1193, 0.3867, 0.5148], ["H", "8f", 0.1872, 0.39, 0.69], ["N", "8f", 0.0775, 0.051, 0.0397], ["N", "8f", 0.1471, 0.2982, 0.614], ["S", "8f", 0.1713, 0.0938, 0.3107], ["I", "4c", 0.25, 0.25, 0], ["I", "4e", 0, 0.463, 0.25]], "relaxed_in": "r²SCAN+rVV10", "starting_structure": "a measured one from the Crystallography Open Database"}, "ground_state": {"method": "r²SCAN+rVV10", "program": "dft", "energy_above_hull_meV_per_atom": 88, "magnetic_order": "none"}, "notes_on_the_results": {"notes": ["Every transition is moved up by 0.70 eV, which makes the least direct gap 3.24 eV, as in HSE06. The band gap in HSE06 is 3.17 eV, and without phonons nothing is absorbed between the two.", "The transition across r²SCAN+rVV10's least direct gap, at the zone-boundary point k = (1, 0, 0), is forbidden or nearly so: its Kane energy 2|p|²/m is under 0.01 eV. The first transition at that point whose mean Kane energy is 1 eV or more lies 1.13 eV higher.", "Some polarisation reaches 1 per μm at 3.34 eV, and at 3.45 eV all of them do, a spread of 0.10 eV. The first polarisation lies at 47° from a and the last at 10° from c, 77° apart.", "Up to 10 eV, the mean ε₂, smoothed by 0.1 eV, has peaks of 5.1 at 3.6 eV, 10 at 4.5 eV, 2.3 at 5.1 eV and 4.2 at 8.7 eV.", "Sunlight (AM1.5G) offers 1.2 mA/cm² above the band gap of 3.17 eV, of which a film 500 nm thick on a mirror, with no reflection at its front, absorbs 0.7 by direct transitions. With only the radiative loss of a perfect absorber with that gap, a film's efficiency would be 1.9%.", "Spin–orbit coupling, which is left out, narrows the least direct gap by 0.18 eV, and may move the onsets by as much.", "The remaining notes are on the crystal's structure and ground state.", "Learned potentials relaxed some other structures of this formula and put them higher, and DFT didn't calculate them, so one may still be lower."]}, "run_times": {"this_property": ["HSE06 single point with band energies (36 atoms, 30 k-points, bands at 4 k-points): 36 s on 32 vCPUs (Intel Xeon).", "r²SCAN+rVV10 single point with independent-particle optics (36 atoms, 36 k-points, 189 bands, k·p interpolation between the k-points): 39 s on 16 vCPUs (Intel Xeon).", "r²SCAN+rVV10 single point with independent-particle optics (36 atoms, 36 k-points, 1 k-point for the optics, 57 empty bands): 26 s on 16 vCPUs (Intel Xeon).", "Together these used 37 vCPU-minutes."]}}